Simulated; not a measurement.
{"material": "amorphous Hf₈₅W₁₅ oxide", "family": "optical oxide films and glasses", "design": {"base": "Hf", "second": "W", "second_percent": 15, "third": null, "third_percent": 0, "fourth": null, "fourth_percent": 0}, "nominal_atomic_percent": {"Hf": 26.98, "O": 68.25, "W": 4.76}, "method": "One cell of this glass, which learned potentials quenched from the melt and DFT then relaxed. One cell's values scatter about the glass's. Springs kept the hot anions from pairing. So fast a quench leaves more disorder than a real glass has, and the composition may really crystallise or unmix. VASP then calculated the cells in r²SCAN+rVV10 at one k-point, without spin. A cell counts as relaxed if no force is over 0.15 eV/Å. A learned potential proposes how the ions follow a strain or a field, and directions in which it slides are pinned. That can leave one cell's modulus a fifth too high. The moduli are Voigt's averages, an upper bound. Neighbours are counted within 1.32 times the cation's usual distance to its three nearest anions, and their means are over the cations. The mean bond length averages each kind of bond's median. The formation energy is from the elements' crystals and molecules, whose runs had their own cutoff and k-meshes, with no correction. The electrons' responses are plain r²SCAN's. The spectrum is of independent electrons on a finer mesh, with the empty bands raised by HSE06's shift. Tauc's line is fitted where α is 30,000 to 200,000 per cm, and no gap is given where it ends well below the cells' lowest transitions. The index is at 633 nm, from ε∞ in a finite field, with that spectrum's dispersion.", "check_against_measurements": {"summary": "Against measurements on dense films and bulk glasses of oxides and oxynitrides, this method's mean error, and its root-mean-square error in a change, were: density 1% low and 5% (45 cases); Young's modulus 18% low and 21% (29 cases); index 1% high and 3% (34 cases); dielectric constant κ 3% low and 37% (76 cases); Tauc gap 13% low and 23% (31 cases, and 1 with no value). Over amorphous materials of all sorts, they were 1% high and 2% for 50 bond lengths, and 1% high and 13% for 53 coordination numbers. No formation energy or thermal conductivity was compared.", "properties": {"density": {"bar": "met", "least_change_taken_as_resolved": "12%"}, "Young's modulus": {"bar": "missed, with an error in a change of 21% (23% among films), against a bar of 11% and 64% for predicting no change", "least_change_taken_as_resolved": "26%"}, "refractive index": {"bar": "missed, with an error in a change of 4.1% among films, against a bar of 3.5% and 19% for predicting no change", "least_change_taken_as_resolved": "7%"}, "dielectric constant κ": {"bar": "missed, with an error in a change of 37% (45% among films), against a bar of 15% and 90% for predicting no change", "least_change_taken_as_resolved": "57%"}, "Tauc gap": {"bar": "missed, with an error in a change of 23%, against a bar of 9% and 39% for predicting no change", "least_change_taken_as_resolved": "26%"}, "mean bond length": {"bar": "missed, with an error in a change of 2.7% among films, against a bar of 2% and 22% for predicting no change", "least_change_taken_as_resolved": "4%"}, "mean coordination number": {"bar": "missed, with an error in a change of 13% (15% among films), against a bar of 10% and 69% for predicting no change", "least_change_taken_as_resolved": "17%"}}}, "atoms_in_the_cell": {"Hf": 27, "O": 69, "W": 5}, "density_g_per_cm3": 8.447, "youngs_modulus_gpa": 100.916, "mean_coordination": 6.031, "mean_bond_length_angstrom": 2.068, "formation_energy_ev_per_atom": -3.405, "bulk_modulus_gpa": 83.588, "shear_modulus_gpa": 38.85, "failures": [], "structure_from_the_learned_potential": {"cubic_cell_side_angstrom": 11.059, "positions_angstrom": {"Hf": [[8.234, 0.067, 6.03], [3.909, 9.872, 7.592], [0.003, 1.488, 7.15], [7.025, 10.246, 1.352], [4.337, 10.509, 3.639], [5.386, 2.221, 6.829], [2.536, 2.209, 4.255], [5.259, 4.617, 9.941], [9.935, 9.526, 0.091], [0.13, 8.714, 7.628], [4.156, 9.34, 10.948], [6.791, 10.533, 9.096], [1.808, 6.969, 4.502], [5.455, 7.455, 5.416], [0.419, 2.284, 0.014], [6.071, 6.825, 1.718], [4.348, 1.502, 10.002], [10.79, 6.56, 1.16], [1.582, 9.937, 2.034], [1.486, 10.812, 9.784], [2.538, 5.002, 1.554], [4.676, 4.681, 4.167], [1.468, 10.334, 5.273], [8.523, 3.594, 0.781], [9.314, 8.893, 3.254], [5.739, 2.136, 2.092], [8.244, 2.879, 8.717]], "O": [[4.926, 2.852, 0.365], [2.828, 4.042, 3.458], [1.463, 3.411, 1.175], [6.493, 0.932, 5.778], [3.332, 4.87, 10.724], [0.43, 2.091, 3.631], [3.682, 6.47, 4.798], [6.357, 5.674, 8.503], [4.389, 8.156, 6.844], [4.067, 3.018, 5.51], [3.53, 10.477, 5.598], [10.094, 4.827, 0.813], [3.69, 5.602, 8.431], [1.594, 1.331, 5.887], [6.103, 0.142, 2.812], [2.118, 8.821, 3.672], [0.514, 1.438, 9.023], [0.816, 5.702, 5.84], [6.126, 3.628, 3.313], [5.313, 8.813, 4.025], [5.529, 0.053, 11.037], [5.327, 9.201, 9.119], [7.258, 3.901, 10.237], [1.563, 7.608, 8.589], [10.944, 10.529, 3.614], [5.697, 8.698, 0.994], [6.547, 6.279, 3.761], [3.432, 10.637, 9.519], [1.409, 6.228, 0.148], [9.832, 7.627, 10.854], [5.77, 6.126, 11.037], [0.368, 0.165, 0.564], [0.873, 5.112, 8.675], [5.671, 5.284, 5.919], [8.938, 4.855, 7.813], [7.8, 8.424, 2.093], [8.929, 1.339, 4.31], [10.016, 2.069, 1.478], [4.612, 2.976, 8.68], [7.582, 5.384, 1.669], [10.947, 8.68, 1.842], [6.935, 3.451, 7.153], [10.757, 9.797, 9.336], [3.613, 7.513, 10.309], [7.265, 7.191, 6.453], [8.451, 9.552, 4.814], [1.982, 9.346, 0.106], [8.322, 5.04, 5.282], [8.959, 3.809, 3.009], [9.059, 10.608, 2.006], [7.496, 1.873, 1.3], [10.658, 10.617, 6.434], [4.182, 1.569, 3.318], [4.38, 5.744, 2.291], [0.889, 8.385, 5.753], [10.202, 6.994, 7.435], [8.083, 10.079, 10.612], [9.687, 2.866, 10.158], [10.873, 3.463, 6.763], [4.975, 0.52, 7.922], [2.41, 1.509, 10.596], [3.623, 10.068, 1.8], [9.54, 6.686, 3.238], [7.843, 9.997, 7.575], [1.822, 10.113, 7.655], [2.206, 0.247, 3.533], [6.972, 1.457, 9.124], [9.066, 1.551, 7.298], [1.262, 6.234, 2.722]], "W": [[10.865, 5.234, 7.28], [8.271, 5.348, 3.502], [10.115, 1.122, 3.056], [2.535, 6.332, 9.538], [7.236, 5.467, 6.992]]}}, "structure_relaxed_by_dft": {"cubic_cell_side_angstrom": 11.039, "positions_angstrom": {"Hf": [[8.221, 0.061, 6.019], [3.887, 9.858, 7.575], [0.007, 1.484, 7.141], [7.012, 10.222, 1.354], [4.328, 10.509, 3.63], [5.381, 2.212, 6.829], [2.511, 2.214, 4.246], [5.244, 4.6, 9.933], [9.904, 9.504, 0.101], [0.101, 8.711, 7.605], [4.144, 9.312, 10.922], [6.769, 10.509, 9.077], [1.815, 6.962, 4.494], [5.463, 7.452, 5.379], [0.433, 2.289, 0.013], [6.066, 6.817, 1.716], [4.342, 1.49, 9.983], [10.766, 6.54, 1.16], [1.578, 9.931, 2.024], [1.475, 10.786, 9.765], [2.535, 4.996, 1.557], [4.654, 4.665, 4.172], [1.454, 10.319, 5.252], [8.523, 3.587, 0.768], [9.322, 8.852, 3.26], [5.738, 2.138, 2.1], [8.23, 2.874, 8.692]], "O": [[4.919, 2.845, 0.367], [2.801, 4.06, 3.478], [1.501, 3.371, 1.21], [6.458, 0.901, 5.773], [3.306, 4.849, 10.685], [0.409, 2.082, 3.646], [3.696, 6.471, 4.762], [6.346, 5.661, 8.496], [4.4, 8.161, 6.803], [4.063, 3.002, 5.502], [3.526, 10.471, 5.588], [10.135, 4.775, 0.802], [3.682, 5.611, 8.398], [1.595, 1.327, 5.883], [6.093, 0.159, 2.806], [2.119, 8.819, 3.67], [0.507, 1.435, 9.016], [0.823, 5.69, 5.828], [6.139, 3.642, 3.312], [5.307, 8.803, 3.978], [5.524, 0.047, 11.008], [5.3, 9.175, 9.099], [7.243, 3.887, 10.218], [1.538, 7.607, 8.575], [10.928, 10.513, 3.602], [5.683, 8.682, 1.0], [6.544, 6.275, 3.75], [3.421, 10.621, 9.502], [1.412, 6.228, 0.161], [9.79, 7.603, 10.842], [5.753, 6.113, 11.02], [0.366, 0.157, 0.576], [0.872, 5.106, 8.672], [5.658, 5.292, 5.905], [8.919, 4.85, 7.822], [7.812, 8.41, 2.077], [8.884, 1.326, 4.311], [10.015, 2.074, 1.468], [4.605, 2.968, 8.662], [7.606, 5.391, 1.66], [10.936, 8.653, 1.837], [6.925, 3.45, 7.12], [10.724, 9.774, 9.327], [3.602, 7.49, 10.303], [7.254, 7.194, 6.461], [8.448, 9.517, 4.812], [1.976, 9.323, 0.102], [8.328, 5.049, 5.285], [8.952, 3.773, 3.009], [9.048, 10.587, 2.011], [7.499, 1.877, 1.303], [10.629, 10.599, 6.417], [4.164, 1.593, 3.296], [4.379, 5.71, 2.273], [0.882, 8.369, 5.738], [10.172, 6.984, 7.403], [8.058, 10.073, 10.598], [9.659, 2.841, 10.132], [10.846, 3.453, 6.768], [4.969, 0.508, 7.923], [2.4, 1.505, 10.578], [3.614, 10.07, 1.79], [9.543, 6.662, 3.238], [7.85, 9.97, 7.571], [1.804, 10.091, 7.646], [2.204, 0.258, 3.521], [6.94, 1.461, 9.089], [9.046, 1.547, 7.279], [1.266, 6.239, 2.718]], "W": [[10.841, 5.23, 7.265], [8.26, 5.316, 3.495], [10.072, 1.118, 3.044], [2.513, 6.318, 9.513], [7.223, 5.466, 6.984]]}}, "run_times": ["melt and quench on the learned potential PET-MAD-S 1.6 (with VASP's single points, to correct its pressure), 6 runs (97 to 101 atoms): 4,442 to 6,595 s each on 4 vCPUs (AMD EPYC, Intel Xeon).", "r²SCAN+rVV10 relaxation in VASP, 6 runs (97 to 101 atoms): 646 to 2,036 s each on 16 vCPUs (AMD EPYC, Intel Xeon).", "r²SCAN response to a field in VASP, 4 runs (97 to 101 atoms): 2,336 to 4,129 s each on 16 vCPUs (AMD EPYC, Intel Xeon).", "r²SCAN+rVV10 force constants in VASP, 4 runs (97 to 101 atoms): 728 to 1,159 s each on 16 vCPUs (AMD EPYC, Intel Xeon).", "r²SCAN+rVV10 elastic constants in VASP, 6 runs (97 to 101 atoms): 962 to 2,688 s each on 16 vCPUs (AMD EPYC, Intel Xeon).", "HSE06 levels in VASP, 4 runs (97 to 101 atoms): 295 to 502 s each on 16 vCPUs (AMD EPYC).", "r²SCAN optical spectrum in VASP, 4 runs (97 to 101 atoms): 484 to 925 s each on 16 vCPUs (AMD EPYC, Intel Xeon)."]}